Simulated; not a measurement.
{"formula": "Rb3TcCl7", "space_group": "Cm", "property": "magnetic ground state among collinear orders", "method": {"name": "r²SCAN+rVV10", "program": "dft", "known_error": "On insulators without a U in our tests, it told rightly whether a magnet has a net moment or is an antiferromagnet in 124 of 135, missed measured ordered moments by 0.4 μB on average, and gave an order to 9 of 22 that really have none. Its competing phases and elements may have used any of our builds. Put on one zero, their energies agreed within 0.13 meV per atom in nine of ten, but about one magnetic run in fifty ended in another state."}, "notes": ["The moments are spins alone, and a site's is that within a sphere whose radius is about 0.4 of its atom's shortest bond. That holds only a third to three quarters of a 4d or 5d ion's spin.", "A label such as Cl1 counts that element's sites, in the structure's order.", "Without a U, the gap in r²SCAN+rVV10 of a compound with moments on an open d shell can be several times too narrow."], "caution": "Some of these results are doubtful; see the notes after them.", "values": {"magnetic_order": "antiferromagnetic", "kind_of_order_is_decided_in_this_method": true, "net_moment_μB_per_formula_unit": 0.0, "site_moments_μB": {"Tc": [2.04, -2.04], "Cl1": [0.03, -0.03], "Cl2": [0.04, -0.04], "Cl4": [0.06, -0.06], "Cl5": [0.05, -0.05]}, "list_of_orders": [{"order": "the ground state's order (spins opposed in all of the Tc–Tc pairs at 6.50 Å and all at 8.37 Å)", "energy_meV_per_magnetic_atom": -3.5}, {"order": "spins opposed in all of the Tc–Tc pairs at 6.50 Å and none at 8.37 Å", "energy_meV_per_magnetic_atom": -3.4}, {"order": "spins opposed in half of the Tc–Tc pairs at 6.50 Å and all at 8.37 Å", "energy_meV_per_magnetic_atom": -1.9}, {"order": "spins opposed in half of the Tc–Tc pairs at 6.50 Å and none at 8.37 Å", "energy_meV_per_magnetic_atom": -1.8}, {"order": "parallel spins", "energy_meV_per_magnetic_atom": 0}]}, "structure": {"cell": {"a": 8.866, "b": 9.497, "c": 8.374, "beta": 107.62}, "sites": [["Rb", "2a", 0, 0, 0], ["Rb", "4b", 0.0748, 0.266, 0.5376], ["Tc", "2a", 0.4901, 0, 0.0506], ["Cl", "2a", 0.3648, 0, 0.2698], ["Cl", "2a", 0.611, 0, 0.8365], ["Cl", "2a", 0.877, 0, 0.5996], ["Cl", "4b", 0.1649, 0.3233, 0.1942], ["Cl", "4b", 0.314, 0.174, 0.9005]], "relaxed_in": "r²SCAN+rVV10", "starting_structure": "a calculated one from the Alexandria database"}, "ground_state": {"method": "r²SCAN+rVV10", "program": "dft", "energy_above_hull_meV_per_atom": 90}, "notes_on_the_results": {"notes": ["By their coarse meshes of k-points, the list's energies can be several meV off.", "Spins are opposed in all of the Tc–Tc pairs at 6.50 Å and in all at 8.37 Å. With its spins parallel, the net moment is 3.00 μB per formula unit, which counts the spin outside the spheres too.", "This is the lowest state found from seven collinear starts. The list's distances and energies, per Tc, are from rougher runs with fewer k-points, on the structure relaxed from parallel spins. With the full k-points, and relaxed only where that promised a gain, this state lies 3.5 meV per Tc below parallel spins. Relaxing this order promised next to no gain, so its structure is the one to which the parallel start relaxed. The list leaves out further states, from −0.2 up."]}}